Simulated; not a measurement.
{"property": "how strain changes a hop's barrier", "host": "polar orthorhombic HfO2", "formula": "HfO2", "defect": "an interstitial Zr", "symbol": "Zr_i", "method": "Plane-wave PAW DFT, in a supercell of 144 sites with one k-point away from Γ, Gaussian smearing of 0.01 eV and no symmetry, at 0 K and without vibrations, dispersion or spin–orbit coupling. The starts are the lowest form and the highest saddle of the lowest path for long-range travel that a search with elastic bands had found in r²SCAN, without strain and with an older build. r²SCAN relaxed the atoms to 0.005 eV/Å without strain, and to 0.01 at each strain of the series. The saddle, to twice those forces, came from a minimum-mode search that tested its curvature and order once but not its ends, and was mostly followed by relaxations across that mode and our own Newton steps along it. HSE06 and PBEsol each moved the atoms again, without strain. Each method has its own lattice and elastic constants, and its cutoff's middle is 570 eV in r²SCAN, 510 eV in HSE06 and 510 eV in PBEsol. Each relaxed cell was searched for lower electronic states. A strained one starts from the unstrained structure and magnetic order, so another form may come lower under strain. Dipoles come from the stress less the perfect supercell's, averaged over the defect's own symmetry. Charged formation energies have Kumagai and Oba's correction, with r²SCAN's static permittivity and its slope in the strain. Their dipoles take the band edge's own slope, in place of the program's estimated offset. A barrier is a plain difference of energies.", "known_error": "This kind missed its check against measurements. The main methods missed five measured migration volumes, all small, by 93% of their mean size on average. Only one was in a host with a gap, germanium, where r²SCAN has the right sign but over twice the size. No saddle's anisotropy was checked. A migration volume can depend on the supercell's size, mostly in oxides and Ge. In r²SCAN a larger supercell changed 13 of 77 migration volumes by over 10% and 0.5 Å³, with a median of 19% among those. Ten of them were among the 32 in oxides, and two among the five in Ge.", "definitions": "Strain and stress are positive in tension. The conventional cell's a lies along x and its b in the plane of x and y, and tensors are listed as xx, yy, zz, yz, xz and xy. The elastic dipole is minus the formation energy's slope in the strain, with the atoms' chemical potentials fixed. The relaxation volume is that energy's slope in the pressure, where 1 Å³ is 6.24 meV/GPa. It's the crystal's change of volume at a fixed number of sites. An atom's listed neighbours are only its nearest, and may leave out bonds that are over about a tenth longer. A charged defect's values depend on where its electrons go, and have the Fermi level tied to the valence band's top unless they name the conduction band. Where a strain splits either edge, dipoles and slopes take its mean. The barrier is the saddle's energy over the lowest form's, which needn't lie beside it, and leaves out the defect's formation. The migration dipole is the saddle's less the mean over the lowest form's orientations, and a positive migration volume means that pressure raises the barrier. Under biaxial strain the crystal is a film on the named plane with a free face, and under uniaxial stress a bar along the named direction with free sides, both by linear elasticity.", "notes": ["In its lowest form the added Zr has taken a site of Hf, and the atom between the sites is the Hf that it ousted.", "In the search its energy depended noticeably on the supercell's size.", "Another form lay within 0.15 eV of the lowest, and could fall below it under strain.", "This charge needn't be the stable one at a given Fermi level.", "Without strain, one such path runs only along one line, or any equivalent one, and the search found none as low that spreads further.", "At a biaxial strain of +2% in r²SCAN, the saddle may have changed its form, as an atom moved 0.40 Å and its energy is 57 meV lower than the stresses account for."], "host_crystal": {"space_group": "Pca2_1", "a_b_c_Å": {"r²SCAN": [5.246, 5.03, 5.059], "HSE06": [5.245, 5.034, 5.061], "PBEsol": [5.228, 5.018, 5.042]}, "volume_per_atom_Å3": {"r²SCAN": 11.12, "HSE06": 11.14, "PBEsol": 11.02}, "bulk_modulus_GPa": {"r²SCAN": 223, "HSE06": 222, "PBEsol": 222}, "elastic_constants_in_r²SCAN_GPa": {"C11": 391, "C12": 149, "C13": 112, "C22": 419, "C23": 134, "C33": 411, "C44": 98, "C55": 94, "C66": 138}, "band_gap_eV": {"r²SCAN": 4.94, "HSE06": 6.09, "PBEsol": 4.34}, "gap_under_pressure_meV_per_GPa": {"r²SCAN": 11.1, "HSE06": 8.8, "PBEsol": 11.4}}, "lowest_form": {"charge": 4, "net_spin_μB": 0, "structure_in_r²SCAN": {"point_group_within_0.1_Å": "1", "in_words": "One Zr has 4 O at 1.94 to 2.17 Å and 3 O at 2.42 to 2.50 Å, and lies 0.42 Å from a site of Hf, which in the perfect crystal has 7 neighbours at a mean 2.15 Å. One Hf lies between the sites, with 6 O at 1.96 to 2.14 Å and 1 Hf at 2.84 Å. The host's other largest moves are Hf by 0.58 Å, O by 0.50 Å, Hf by 0.49 Å and O by 0.44 Å.", "nearest_atoms_Å": ["Hf -0.17 1.44 -0.01", "Zr 0.17 -1.44 0.01", "O 1.05 -2.78 -1.09", "O 1.08 2.53 -1.05", "O -0.54 -2.12 1.74", "O -0.73 0.23 -1.50", "O 1.13 0.24 0.98", "O -1.48 0.17 0.91", "O -0.40 2.87 1.45", "O -1.59 -2.10 -0.90", "O -1.62 2.79 -0.82", "O 1.98 -2.50 1.38", "Hf -3.00 1.31 -0.12", "Hf 0.46 1.55 2.85"]}, "Bader_charges_and_volumes_in_r²SCAN": "Zr +2.63 e and 10.2 Å³; Hf +2.51 e and 9.0 Å³; the perfect host's Hf +2.74 e and 9.8 Å³; the perfect host's O -1.37 e and 11.8 Å³", "elastic_dipole_eV": {"r²SCAN": [53.7, 31.0, 37.3, 3.7, 3.5, 1.4], "HSE06": [56.6, 31.3, 38.8, 3.5, 3.1, 1.7], "PBEsol": [40.8, 27.0, 31.9, 1.7, 2.9, 1.1]}, "relaxation_volume_Å3": {"r²SCAN": 29.7, "HSE06": 31.3, "PBEsol": 24.1}, "relaxation_volume_with_the_Fermi_level_at_the_conduction_band_Å3": {"r²SCAN": 36.8, "HSE06": 36.9, "PBEsol": 31.4}}, "saddle": {"charge": 4, "net_spin_μB": 0, "structure_in_r²SCAN": {"point_group_within_0.1_Å": "1", "in_words": "One Zr lies between the sites, with 6 O at 1.97 to 2.21 Å and 2 Hf at 2.75 to 2.76 Å. One O has 1 Zr at 1.98 Å and 3 Hf at 2.04 to 2.20 Å, and lies 0.80 Å from a site of O, which in the perfect crystal has 4 neighbours at a mean 2.18 Å. One Hf lies between the sites, with 3 O at 1.97 to 1.99 Å, 3 O at 2.19 to 2.26 Å, 1 O at 2.60 Å and 1 Zr at 2.76 Å. A site of Hf, which in the perfect crystal has 7 neighbours at a mean 2.15 Å, is empty, with 1 O at 1.55 Å, 2 O at 1.77 to 1.92 Å, 2 O at 2.38 to 2.48 Å, 1 O at 2.69 Å and 1 O at 3.02 Å from its middle. The host's other largest moves are O by 0.74 Å, O by 0.68 Å, O by 0.63 Å and O by 0.62 Å.", "nearest_atoms_Å": ["O -1.53 -1.27 -1.07", "Zr -0.66 0.42 -0.50", "Hf 1.59 0.64 1.08", "O 1.11 -0.65 -0.70", "O -0.67 -0.58 1.46", "O 0.07 2.04 0.36", "O 2.04 -1.11 1.86", "O 2.46 1.51 -0.48", "O 1.15 1.15 2.95", "Hf -2.12 -2.30 0.59", "Hf -2.71 0.04 -2.29", "O -2.65 1.05 -0.05", "Hf 0.20 -2.25 -2.03", "O -1.36 1.67 -2.18", "O 3.45 1.61 1.93"]}, "Bader_charges_and_volumes_in_r²SCAN": "Zr +2.51 e and 9.5 Å³; O -1.31 e and 9.6 Å³; Hf +2.58 e and 9.7 Å³", "elastic_dipole_eV": {"r²SCAN": [48.0, 25.3, 31.9, 4.5, 10.3, 0.9], "HSE06": [49.2, 24.6, 32.9, 4.5, 11.2, 0.4], "PBEsol": [43.9, 23.2, 28.6, 4.4, 9.6, 1.4]}, "relaxation_volume_Å3": {"r²SCAN": 25.7, "HSE06": 26.5, "PBEsol": 23.1}, "relaxation_volume_with_the_Fermi_level_at_the_conduction_band_Å3": {"r²SCAN": 32.8, "HSE06": 32.1, "PBEsol": 30.5}}, "hop": {"largest_moves_between_its_ends": "Zr by (-2.2, 0.0, 2.5) Å", "barrier_eV": {"r²SCAN": 2.81, "HSE06": 2.87, "PBEsol": 2.64}, "migration_dipole_eV": {"r²SCAN": [-5.5, -5.7, -5.3, 4.5, 10.3, 0.9], "HSE06": [-7.3, -6.5, -5.8, 4.5, 11.2, 0.4], "PBEsol": [3.2, -3.7, -3.2, 4.4, 9.6, 1.4]}, "migration_volume_Å3": {"r²SCAN": -4.0, "HSE06": -4.8, "PBEsol": -0.9}, "slopes_of_the_barrier": {"meV_per_%_of_biaxial_strain": {"(0 0 1)": {"r²SCAN": 80, "HSE06": 105, "PBEsol": -15}}, "meV_per_%_of_strain_under_uniaxial_stress": {"[1 0 0]": {"r²SCAN": 29, "HSE06": 44, "PBEsol": -50}}}, "classical_rates_with_an_assumed_prefactor_of_1e13_per_s": {"at_400_°C": {"log10_of_hops_per_s": {"r²SCAN": -8.0, "HSE06": -8.5, "PBEsol": -6.8}, "factor_at_1_GPa_of_pressure": {"r²SCAN": 1.5, "HSE06": 1.7, "PBEsol": 1.1}, "range_of_the_methods_in_decades": 1.8}}}, "agreement_of_the_methods": "Each of the defect's volumes and slopes has 3 methods. Of the 7 that aren't close to zero, they differ on the sign of 2 (the biaxial slope for the barrier on (0 0 1) and the uniaxial slope for the barrier on [1 0 0]), and their range is a median 23% of the largest size.", "series_in_r²SCAN": {"hydrostatic_pressure": {"volume_change_%": [-1.5, 0.0, 1.5], "pressure_GPa": [3.49, 0.0, -3.19], "lowest_form": {"mean_distance_from_Zr_to_its_4_nearest_O_Å": [2.04, 2.047, 2.053]}, "saddle": {"mean_distance_from_Zr_to_its_5_nearest_O_Å": [2.058, 2.075, 2.09]}, "barrier_eV": [2.764, 2.808, 2.908]}, "biaxial_strain_on_(0 0 1)": {"strain_%": [-2.0, -1.0, 0.0, 1.0, 2.0], "stress_GPa": [-10.48, -5.03, 0.0, 4.53, 8.4], "volume_change_per_unit_strain": 1.4, "lowest_form": {"mean_distance_from_Zr_to_its_4_nearest_O_Å": [2.039, 2.042, 2.047, 2.054, 2.059]}, "saddle": {"mean_distance_from_Zr_to_its_5_nearest_O_Å": [2.065, 2.07, 2.075, 2.077, 2.066]}, "barrier_eV": [2.722, 2.766, 2.808, 2.907, 2.909]}, "uniaxial_stress_along_[1 0 0]": {"strain_%": [-1.0, 0.0, 1.0], "stress_GPa": [-3.38, 0.0, 3.15], "volume_change_per_unit_strain": 0.52, "lowest_form": {"mean_distance_from_Zr_to_its_4_nearest_O_Å": [2.044, 2.047, 2.049]}, "saddle": {"mean_distance_from_Zr_to_its_5_nearest_O_Å": [2.074, 2.075, 2.076]}, "barrier_eV": [2.816, 2.808, 2.858]}}, "run_times": ["r²SCAN relaxation and search for lower states of the perfect supercell, in the DFT code (144 atoms): 171 s on 16 vCPUs (AMD EPYC).", "r²SCAN relaxation and search for lower states, in the DFT code, 2 runs (145 atoms): 140 to 158 s each on 16 vCPUs (AMD EPYC).", "r²SCAN relaxations and searches for lower states under strain of the perfect supercell, in the DFT code, 3 runs (144 atoms): 252 to 462 s each on 16 vCPUs (AMD EPYC).", "r²SCAN relaxations and searches for lower states under strain, in the DFT code (145 atoms): 1,528 s on 16 vCPUs (Intel Xeon 6975P-C).", "r²SCAN saddle search and search for lower states, in the DFT code (145 atoms): 550 s on 16 vCPUs (AMD EPYC).", "r²SCAN saddle searches and searches for lower states under strain, in the DFT code (145 atoms): 2,900 s on 16 vCPUs (AMD EPYC).", "HSE06 relaxation and search for lower states of the perfect supercell, in the DFT code (144 atoms): 43 s on one H200.", "HSE06 relaxation and search for lower states, in the DFT code (145 atoms): 2,873 s on 16 vCPUs (Intel Xeon).", "HSE06 saddle search and search for lower states, in the DFT code (145 atoms): 3,642 s on 16 vCPUs (Intel Xeon).", "PBEsol relaxation and search for lower states of the perfect supercell, in the DFT code (144 atoms): 105 s on 8 vCPUs (AMD EPYC).", "PBEsol relaxation and search for lower states, in the DFT code (145 atoms): 255 s on 8 vCPUs (Intel Xeon).", "PBEsol saddle search and search for lower states, in the DFT code (145 atoms): 261 s on 8 vCPUs (Intel Xeon)."]}